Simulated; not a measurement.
{"formula": "CsW2O6", "space_group": "I4_1/amd", "property": "a calculation that gave no result", "of": {"calculation": "small strains"}, "method": {"name": "small strains, for the crystal as relaxed in r²SCAN+U (U = 3 eV on W)", "program": "The DFT code for the ground state"}, "notes": ["The remaining notes are on the crystal's structure and ground state.", "r²SCAN+U can choose the wrong magnetic order, or give one to a crystal that really has none.", "With a U, an order of the d orbitals can distort a crystal far more than it really does."], "caution": "The crystal's structure or ground state is in some doubt; see the notes after the results.", "structure": {"origin_choice": 2, "cell": {"a": 7.339, "c": 10.262}, "sites": [["Cs", "4a", 0, 0.75, 0.125], ["W", "8d", 0, 0, 0.5], ["O", "8e", 0, 0.25, 0.1913], ["O", "16g", 0.3143, 0.5643, 0.875]], "relaxed_in": "r²SCAN+U (U = 3 eV on W)", "starting_structure": "a calculated one from the Materials Project"}, "ground_state": {"method": "r²SCAN+U", "program": "dft", "energy_above_hull_meV_per_atom": 9, "magnetic_order": "ferromagnetic"}, "notes_on_the_results": {"notes": ["A strained cell's electrons did not reach self-consistency.", "The remaining notes are on the crystal's structure and ground state.", "The crystal's relaxation began in space group Fd-3m with 18 atoms in the primitive cell, and didn't keep that symmetry.", "The lowest calculated mixture of competing phases rests on the fitted energy of W, with which that metal's compounds are usually off by 0.1 eV for each of its atoms, and seldom by over 0.3. Alloys and other metal-rich compounds of W are left out in r²SCAN+U, and one of them might lower the mixture.", "The crystal comes out as a metal with its U, which suits insulators: a U favours moments, and an order of charges or orbitals that would open a gap can be missed."]}, "run_times": {"this_calculation": ["r²SCAN+U relaxation in a fixed cell for the elastic constants, with its SCF unconverged, 4 runs (18 atoms, 10×10×10 k-mesh, spin-polarised): 12 to 23 min each on 16 vCPUs, summing to 73 min."]}}